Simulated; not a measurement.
{"formula": "C14H32I4P2Se2", "space_group": "P-1", "property": "orbital make-up of the electronic states", "method": {"name": "r²SCAN+rVV10, with Löwdin's projections of the states", "program": "our DFT code", "known_error": "In our tests on 61 crystals, our DFT code and VASP agreed within 0.05 eV on a centre and 1 point on a share nine times in ten, but another choice of orbitals often changes a share by 10 to 60% of itself, and typically moves a centre by 0.1 eV, or by 0.3 for an early metal's d and 0.7 for a metal's p."}, "notes": ["Our DFT code projects the states on free atoms' orbitals, made orthogonal by Löwdin's method, and our own script averages over energy, so counts and shares are approximate.", "A shell's centre is the mean energy of the middle 80% of its filled states, over all its element's atoms, and its marks are the means around their 10% and 90% points. Its count includes its share of the bonds, so a formally empty shell has one too.", "Energies are from the valence-band top, and states are counted down to −12 eV, or −17 for C 2p, P 3p, Se 4p and I 5p. A shell may have gaps between its marks, so its centre is a mean and needn't be a level. Weight in a distant band can pull a mark far out, and the centre too.", "The shares of the highest filled and the lowest empty state are means over any states that are degenerate with them. Those within 0.3 eV can differ, since a flatter band nearby can outweigh that state.", "The rest of the states lies in shells that aren't named, such as most elements' outer s, or in no orbital, as between the atoms.", "These states are calculated without spin–orbit coupling, which would split I 5p and Se 4p.", "The remaining notes are on the crystal's structure and ground state.", "In a crystal of molecules, the gap in r²SCAN+rVV10 was typically 35 to 45% narrower than by G₀W₀ in our tests."], "structure": {"cell": {"a": 7.75, "b": 9.34, "c": 9.34, "alpha": 105.73, "beta": 98.3, "gamma": 98.55}, "sites": [["C", "2i", 0.073, 0.0714, 0.0284], ["C", "2i", 0.1069, 0.4545, 0.1473], ["C", "2i", 0.1246, 0.9416, 0.3398], ["C", "2i", 0.2046, 0.1066, 0.3572], ["C", "2i", 0.2069, 0.3743, 0.2448], ["C", "2i", 0.2507, 0.4707, 0.411], ["C", "2i", 0.4021, 0.1256, 0.3502], ["H", "2i", 0.0189, 0.0779, 0.6659], ["H", "2i", 0.0156, 0.5224, 0.8145], ["H", "2i", 0.0579, 0.1466, 0.9581], ["H", "2i", 0.0743, 0.3905, 0.0272], ["H", "2i", 0.1291, 0.486, 0.4545], ["H", "2i", 0.1536, 0.8651, 0.2388], ["H", "2i", 0.1866, 0.912, 0.4378], ["H", "2i", 0.1928, 0.5622, 0.158], ["H", "2i", 0.2051, 0.0434, 0.0246], ["H", "2i", 0.1894, 0.1776, 0.4676], ["H", "2i", 0.3233, 0.5827, 0.4178], ["H", "2i", 0.3323, 0.4238, 0.485], ["H", "2i", 0.3298, 0.3545, 0.2038], ["H", "2i", 0.4234, 0.0531, 0.2436], ["H", "2i", 0.4645, 0.2424, 0.3644], ["H", "2i", 0.4701, 0.091, 0.4424], ["P", "2i", 0.0824, 0.1849, 0.2233], ["Se", "2i", 0.1798, 0.8128, 0.72], ["I", "2i", 0.3777, 0.7628, 0.9689], ["I", "2i", 0.3919, 0.2953, 0.7849]], "relaxed_in": "r²SCAN+rVV10", "starting_structure": "a measured one from the Crystallography Open Database"}, "values": {"filled_shells": {"C 2p": {"electrons_per_atom": 3.3, "centre_eV": null, "lower_mark_eV": null, "upper_mark_eV": -3.3}, "H 1s": {"electrons_per_atom": 0.7, "centre_eV": -5.28, "lower_mark_eV": -9.4, "upper_mark_eV": -3.4}, "P 3p": {"electrons_per_atom": 2.7, "centre_eV": null, "lower_mark_eV": null, "upper_mark_eV": -3.0}, "Se 4p": {"electrons_per_atom": 4.4, "centre_eV": -2.14, "lower_mark_eV": null, "upper_mark_eV": -0.6}, "I 5p": {"electrons_per_atom": 5.2, "centre_eV": -1.56, "lower_mark_eV": -4.0, "upper_mark_eV": -0.5}}, "shares_within_0.3_eV_of_the_valence_band_top_percent": {"I 5p": 76, "Se 4p": 20, "C 2p": 2, "the rest": 1}, "shares_within_0.3_eV_of_the_conduction_band_bottom_percent": {"I 5p": 67, "Se 4p": 20, "C 2p": 2, "P 3p": 1, "H 1s": 1, "the rest": 8}, "shares_of_the_highest_filled_state_percent": {"I 5p": 79, "Se 4p": 18, "C 2p": 2, "the rest": 1}, "shares_of_the_lowest_empty_state_percent": {"I 5p": 65, "Se 4p": 20, "C 2p": 2, "H 1s": 2, "P 3p": 1, "the rest": 9}}, "ground_state": {"method": "r²SCAN+rVV10", "program": "our DFT code", "energy_above_hull_meV_per_atom": 30, "magnetic_order": "none"}, "notes_on_the_results": {"notes": ["Part of C 2p lies far down, among the s bands, which pull its lower mark down to −9.8 eV, and can pull its centre too, which comes out at −5.45 eV, so neither is given as a value.", "Part of P 3p lies far down, among the s bands, which pull its lower mark down to −14.2 eV, and can pull its centre too, which comes out at −6.62 eV, so neither is given as a value.", "Part of Se 4p lies far down, among the s bands, which pull its lower mark down to −5.8 eV, so that isn't given as a value."]}, "run_times": {"this_property": ["Our DFT code, r²SCAN+rVV10 single point with density of states (54 atoms, 36 k-points, 392-point k-mesh for the density of states): 4.3 min on 16 vCPUs (Intel Xeon)."]}}